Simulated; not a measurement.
{"formula": "HgCd3S4", "space_group": "Pmn2_1", "property": "Seebeck coefficient against doping and temperature", "of": {"carriers": "electrons"}, "method": {"name": "Boltzmann equation at a constant relaxation time, on r²SCAN's bands with spin–orbit coupling and without rVV10", "program": "The DFT code and BoltzTraP2 26.3.1", "known_error": "In our only tests with gaps over 1 eV in r²SCAN, on three oxides and TiCoSb, whose gaps reach 2.2 eV, it fell short of all 14 measured coefficients, typically by a third. Our checks add no k-points between the lines that a note describes, so a value can occasionally be off by several times what they show, above all where many bands cross near an edge, as in a supercell."}, "notes": ["Each mass is that of one parabolic band with as many electrons and the same conductivity or Seebeck coefficient.", "The values without an axis are for grains of all orientations side by side.", "While one sign of carrier conducts, the coefficient depends on how the relaxation time changes with energy, and not on its length. The second set of values has scattering in proportion to the density of states, which in doped crystals missed measurements by more, nearly always falling short, and sometimes had the wrong sign.", "The highest power factor is sought among the dopings of 10¹⁷ to 10²¹ per cm³ that give the coefficient the carriers' own sign, and leave the Fermi level within 0.5 eV of the gap.", "Doping only moves the Fermi level in the static crystal's bands, which is crude at 10²¹ per cm³. Phonon drag and polarons are left out, and whether the crystal can be so doped or so heated isn't calculated.", "The remaining notes are on the crystal's structure and ground state.", "Without spin–orbit coupling, a narrow gap in r²SCAN+rVV10 of a compound of Sb, Te, Hg or Tl can be too wide as well as too narrow."], "values": {"net_doping_per_cm3": [1e+18, 1e+19, 1e+20, 1e+21], "seebeck_coefficient_microvolt_per_K": {"300 K": [-239, -86, -24, null], "600 K": [-330, -152, -49, null], "900 K": [-388, -202, -73, null]}, "seebeck_coefficient_with_scattering_by_density_of_states_microvolt_per_K": {"300 K": [null, null, -6, null], "600 K": [-274, -100, -13, null], "900 K": [-325, -141, -23, null]}, "seebeck_coefficient_by_axis_microvolt_per_K": {"a": {"300 K": [null, null, -24, null], "600 K": [-330, -152, -49, null], "900 K": [-388, -202, -73, null]}, "b": {"300 K": [-239, -86, -24, null], "600 K": [-330, -152, -48, null], "900 K": [-388, -201, -72, null]}, "c": {"300 K": [-239, -86, -24, null], "600 K": [-331, -153, -49, null], "900 K": [-389, -202, -73, null]}}, "conductivity_over_relaxation_time_1e18_per_ohm_m_s": {"300 K": [0.2, 1.8, 12, null], "600 K": [0.18, 1.7, 12, null], "900 K": [0.16, 1.6, 12, null]}, "conductivity_over_relaxation_time_by_axis_1e18_per_ohm_m_s": {"a": {"300 K": [null, 1.7, 12, null], "600 K": [0.18, 1.6, 12, null], "900 K": [0.16, 1.5, 11, null]}, "b": {"300 K": [0.19, 1.7, 12, null], "600 K": [0.17, 1.6, 11, null], "900 K": [0.16, 1.5, 11, null]}, "c": {"300 K": [0.21, 1.9, 13, null], "600 K": [0.19, 1.8, 13, null], "900 K": [0.17, 1.6, 12, null]}}, "undoped_seebeck_coefficient_microvolt_per_K": {"600 K": -749, "900 K": -488}, "undoped_seebeck_coefficient_with_scattering_by_density_of_states_microvolt_per_K": {"600 K": -963, "900 K": -632}, "undoped_seebeck_coefficient_by_axis_microvolt_per_K": {"a": {"600 K": -733, "900 K": -481}, "b": {"600 K": -730, "900 K": -477}, "c": {"600 K": -783, "900 K": -504}}, "undoped_conductivity_over_relaxation_time_1e18_per_ohm_m_s": {"600 K": 6.1e-05, "900 K": 0.005}, "undoped_conductivity_over_relaxation_time_by_axis_1e18_per_ohm_m_s": {"a": {"600 K": 6.1e-05, "900 K": 0.0049}, "b": {"600 K": 6e-05, "900 K": 0.0048}, "c": {"600 K": 6.3e-05, "900 K": 0.0052}}, "undoped_carriers_of_each_sign_per_cm3": {"600 K": 300000000000000.0, "900 K": 2.6e+16}, "fermi_level_above_the_conduction_band_bottom_eV": {"300 K": [0.0, 0.11, 0.44, null], "600 K": [-0.06, 0.09, 0.43, null], "900 K": [-0.15, 0.05, 0.42, null]}, "conductivity_mass_in_electron_masses": {"300 K": [0.14, 0.16, 0.23, null], "600 K": [0.16, 0.17, 0.24, null], "900 K": [0.17, 0.18, 0.24, null]}, "seebeck_mass_in_electron_masses": {"300 K": [0.13, 0.14, 0.17, null], "600 K": [0.14, 0.14, 0.18, null], "900 K": [0.15, 0.15, 0.18, null]}, "highest_power_factor_over_relaxation_time_1e10_W_per_m_K2_s": {"300 K": 1.4, "600 K": 3.9, "900 K": 7.1}, "doping_at_that_power_factor_per_cm3": {"300 K": 4e+18, "600 K": 1e+19, "900 K": 3e+19}, "seebeck_coefficient_at_that_power_factor_microvolt_per_K": {"300 K": -133, "600 K": -133, "900 K": -132}, "gap_of_these_bands_eV": 1.18}, "structure": {"cell": {"a": 8.297, "b": 7.186, "c": 6.758}, "sites": [["Hg", "2a", 0, 0.1666, 0], ["Cd", "2a", 0, 0.8337, 0.4994], ["Cd", "4b", 0.2501, 0.3333, 0.4993], ["S", "2a", 0, 0.1667, 0.3787], ["S", "2a", 0, 0.8311, 0.8747], ["S", "4b", 0.2483, 0.6657, 0.3747]], "relaxed_in": "r²SCAN+rVV10", "starting_structure": "a calculated one from the Alexandria database"}, "ground_state": {"method": "r²SCAN+rVV10", "program": "dft", "energy_above_hull_meV_per_atom": 13, "magnetic_order": "none"}, "notes_on_the_results": {"notes": ["The bands have a gap of 1.18 eV, against a gap of 1.18 eV without spin–orbit coupling.", "Within 0.3 eV of their bottom, the conduction bands have minima at Γ (one valley).", "The sums count the calculated bands' states within 1.2 eV of the band edges, with BoltzTraP2's limit on the Fermi function's argument (fd._FD_XMAX) set to 60. For the second set, our script finds the mean squared velocity at each energy in bins of 0.005 meV, on up to eight randomly shifted k-meshes.", "BoltzTraP2 interpolated the bands from 433 k-points that symmetry leaves distinct, and misses further points near the edges by about 1 meV. The crystal's lattice planes lie up to 8.3 Å apart, so each k-point near a band edge was put on a line of 12 across the zone, at right angles to those planes. As a check, the sums were repeated with lines of half as many, and with a Fourier series that is smoother from one line to the next, each time with other random shifts. That changes the given tables of Seebeck coefficients and conductivities by 5% or less, with a coefficient's size taken as at least 86 μV/K and at most 500. Any that it changes by over 5%, or doesn't give, is null, as is an axis's coefficient wherever its conductivity is. So is any mass or power factor that rests on one, or itself changes by over 10%, or whose best doping isn't settled.", "The undoped values hang on the gap, and the coefficient above all on the assumption that electrons and holes have the same relaxation time. At 600 and 900 K they hold only for a perfect crystal, since a real one's defects can outnumber so few carriers. At 300 K so few carriers cross the gap that they aren't given.", "A Seebeck coefficient is also null where the Fermi level would lie over 0.5 eV beyond the gap, which wasn't calculated."]}, "run_times": {"this_property": ["r²SCAN single point, 2 runs (16 atoms): 23 s (36 k-points) and 44 s (96 k-points) on 4 vCPUs (AMD EPYC).", "r²SCAN single point with band energies (16 atoms, 36 k-points, bands at 72 k-points): 20 s on 16 vCPUs (AMD EPYC).", "r²SCAN single point with band energies (16 atoms, 36 k-points, bands at 5 k-points): 28 s on 4 vCPUs (AMD EPYC).", "r²SCAN+SOC single point with band energies, 4 runs (16 atoms, 36 k-points): from 40 s (bands at 26 k-points) to 92 s (bands at 67 k-points) on 16 vCPUs (AMD EPYC), summing to 3.8 min.", "r²SCAN+SOC single point with band energies, 2 runs (16 atoms, 36 k-points): 5.8 min (bands at 154 k-points) and 6.0 min (bands at 153 k-points) on 16 vCPUs (Intel Xeon).", "BoltzTraP2, band interpolation and Boltzmann transport, 3 runs (16 atoms, 20 bands): from 12 s to 23 s (both of those: 433 irreducible k-points) on 4 vCPUs (AMD EPYC), summing to 53 s.", "BoltzTraP2, band interpolation and search for valleys (16 atoms, 20 bands, 132 irreducible k-points): 6 s on 4 vCPUs (AMD EPYC).", "Together these used 4.4 vCPU-hours."]}}